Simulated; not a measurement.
{"formula": "Cr2Pd9Sn", "space_group": "P4/mmm", "property": "Bader charges", "method": {"name": "r²SCAN, with Bader's analysis of the density", "program": "our DFT code", "known_error": "In our tests on over 100 crystals, our DFT code's and VASP's mean charges of an element differed by 0.01 e in the median, and by about 0.3 e at most, in perchlorates, where our DFT code's match a calculation with all the electrons."}, "notes": ["Sites are numbered by element in the order of the structure's list, and are given only where an element's atoms differ by 0.05 e or more.", "A Bader charge is not an oxidation state: in a salt it's usually smaller, and in an alloy it also counts how the atoms share the space.", "Our own script averages the atoms' charges, and gives any maximum of the density on a bond between two like atoms of a non-metal or metalloid to those atoms.", "Electrons between the atoms, as in an electride, count as an atom's unless the density has a maximum there.", "The values leave out spin–orbit coupling.", "The remaining notes are on the crystal's structure and ground state.", "r²SCAN puts the magnetic metals Cr, Fe and Co too low in energy beside many of their compounds, so one that has been made can seem unstable, most of all where that element is among its competing phases.", "r²SCAN can give a metal moments that are too large, or that the real one lacks, and can choose the wrong order."], "values": {"mean_charges_e": {"Cr": 1.02, "Pd": -0.33, "Sn": 0.89}, "charges_of_unlike_sites_e": {"Pd1": -0.3, "Pd2": -0.36, "Pd3": -0.33, "Pd4": -0.31}, "mean_basin_volumes_Å3": {"Cr": 10.8, "Pd": 16.1, "Sn": 15.2}}, "structure": {"cell": {"a": 3.943, "c": 11.706}, "sites": [["Cr", "2g", 0, 0, 0.3385], ["Pd", "1c", 0.5, 0.5, 0], ["Pd", "2e", 0, 0.5, 0.5], ["Pd", "2h", 0.5, 0.5, 0.3364], ["Pd", "4i", 0, 0.5, 0.1723], ["Sn", "1a", 0, 0, 0]], "relaxed_in": "r²SCAN", "starting_structure": "a calculated one from the Alexandria database"}, "ground_state": {"method": "r²SCAN", "program": "our DFT code", "energy_above_hull_meV_per_atom": 11, "magnetic_order": "antiferromagnetic"}, "run_times": {"this_property": ["Our DFT code, r²SCAN single point with Bader charges (24 atoms, 243 k-points, spin-polarised): 97 s on 16 vCPUs (Intel Xeon)."]}}